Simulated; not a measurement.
{"formula": "BAs", "crystal": "BAs", "space_group": "F-43m", "property": "how much a point defect lowers the lattice thermal conductivity", "of": {"defect": "W on B's site", "site": "4a (0, 0, 0)", "charge": 1, "unpaired_electrons": 2, "guest's_distance_from_that_site_in_r²SCAN_Å": 0.0, "masses_amu": {"W": 183.8, "B": 10.8}, "1e20_per_cm3_as_percent_of_the_atoms": 0.14}, "series": ["Defects on B's site in BAs, at a charge of +1, as scatterers of heat", "W on B's site in BAs, at each charge, as a scatterer of heat", "W on B's site in different crystals, at a charge of +1, as a scatterer of heat"], "method": {"programs": "VASP 6.6.1 for the forces, phono3py 4.13 for three-phonon scattering and the Boltzmann equation, FourPhonon 1.3 for four-phonon scattering, and our own scripts for the sum over the three lowest branches, isotope scattering (by Tamura's formula), relaxations, force constants and T-matrix", "steps": ["The defect's spin and starting structure were taken from a separate search of ours in VASP, among several structures. By that search's energies in r²SCAN, set against HSE06's band edges, this is its stable charge for Fermi levels from 0 to 0.73 eV above the valence-band top, in a gap of 1.83 eV.", "It was relaxed in r²SCAN in supercells of 64 and 216 sites, and from r²SCAN's structure in HSE06 and in PBEsol in 64, each at that method's own lattice constants, in a uniform background charge, with its spin held. Since one k-point can distort a defect in the small supercell, r²SCAN relaxed it there with 4 symmetric ones, and the force that one alone then leaves was taken out of the other two methods' relaxations. Its distances and stretching constants are given for the large supercell in r²SCAN, and for the small one in the other two. ", "In each of those, force constants were calculated for the guest and its first neighbours, and for any far-moved or spin-bearing atoms and their neighbours, by moves of ±0.02 Å, with symmetry used for equivalent atoms. In r²SCAN's small supercell that was done for the nearest 17 atoms, out to about the second neighbours, and every method takes the outer ones' part from there. HSE06 and PBEsol take the change from the small supercell to the large one from r²SCAN. Further out, to about 9 Å, the change in the force constants comes from the defect's strain and the pure crystal's third-order constants.", "Each phonon's rate of scattering is the T-matrix's, which holds to all orders for one defect in an endless crystal (after Mingo and others, 2010). It's averaged over the defect's orientations, multiplied by the concentration, and added to the phonon's other rates. A rate that is given for a frequency is a weighted mean over the phonons within about 12% of it, each scaled to it as the fourth power (or within about 20% and as the square, for the pure crystal's). So near a sharp resonance it can be far from the rate at that very frequency. Mass and bonds interfere, so their separate parts don't add up to the whole. A resonance here is a frequency at which one scattering channel's phase shift rises through an odd multiple of π/2, where that channel scatters as strongly as it can. It may be sharp or very broad, and is counted only if the shift goes on by at least 0.1π before it falls back. The shifts are found with the crystal's spectrum smoothed over about 0.2% of its highest frequency, so a resonance that needs a sharper feature of that spectrum, such as a flat band's edge, isn't counted. In 200 tests on coarser grids of frequencies and wavevectors, 96% gave the same result within 3%. In the others the lowest resonance moved by up to 60%, or was found on only one grid.", "The pure crystal was relaxed in each method, at 0 K and with no thermal expansion. HSE06's was relaxed in r²SCAN with the hybrid's change in the forces and stress added, as found in a supercell of 64 atoms.", "Its harmonic force constants come from moving each atom by ±0.02 Å, in r²SCAN in a supercell of 216 atoms. HSE06's and PBEsol's are those, plus the method's own difference from r²SCAN in 64 atoms. Each supercell has one k-point, away from Γ, and a cutoff of 420 eV. The dipoles' long-range part has VASP's Born charges in PBEsol, and the electronic permittivity in r²SCAN from our DFT code.", "Its third- and fourth-order constants were fitted to the forces in small, randomly shaken supercells, in r²SCAN and in PBEsol. HSE06 has no fit of its own. It takes r²SCAN's, with the third order multiplied by 1.04, the ratio of the two methods' cubic forces in one shaken supercell.", "The conductivity is the lattice's alone, with three-phonon, four-phonon and natural isotope scattering, and is a mean over directions unless one is named. Relaxation times were summed over a mesh of 29,791 wavevectors, except in the three lowest branches, which our own script summed over 6,000 distinct ones that crowd towards Γ. There the three- and four-phonon rates are interpolated, with the three-phonon ones near Γ calculated on meshes two and four times as fine. For longer waves than were calculated, both are taken to fall as the square of the frequency. What the full solution of the Boltzmann equation adds to the relaxation times' result was taken from a mesh of 9,261 wavevectors, and the tunnelling between branches was added."], "known_error": "This method missed our pass mark against measurements at 300 K. For 11 impurities that give few free carriers, r²SCAN's added thermal resistivity is typically off by a factor of 1.6, either way, where the mark was 1.5. The worst three are off by 2.5 to 3, and the conductivity itself typically by 22%. Of 21 pairs of their samples that differ clearly, 15 are in the right order. A twelfth impurity gave no result. It's much worse for dopants that give free carriers. For five in Si, 3C-SiC and GaN, the measured added resistivity is typically four times r²SCAN's, and can be far more, probably because the carriers' own scattering is left out. So these values aren't those of a crystal with that many free carriers. The change in the force constants is cut off beyond the nearest atoms, in every method alike. Against r²SCAN's own forces for a frozen sound wave, on ten dopants, that put the bonds' part of the scattering off by about 10% in the middle of the acoustic band, and by a typical factor of 1.5 (2.7 at worst) at the lowest frequencies tested, either way. Against published calculations of 12 defects, r²SCAN's added resistivity is within 40% for nine. For three shallow dopants it's about two to four times smaller than theirs, which we haven't explained."}, "results": {"r²SCAN": {"mean_conductivity_at_300_K_without_free_carriers_W_per_m_K": {"pure": 1450, "1e17 per cm³": 1400, "1e18 per cm³": 1110, "1e19 per cm³": 423, "1e20 per cm³": 92.9, "1e21 per cm³": 21.8}, "defects_per_cm3_that_lower_it_by": {"a tenth": 3.5e+17, "half": 3.6e+18}, "with_1e20_defects_per_cm3": {"fall_at_300_K_percent": 94, "added_thermal_resistivity_at_300_K_m_K_per_kW": 10, "conductivity_at_300_K_with_part_of_the_scattering_W_per_m_K": {"the change of mass alone": 113, "the change of the bonds alone": 125}, "other_conductivities_W_per_m_K": {"at 200 K": {"pure": 2620, "with_defects": 112}, "at 400 K": {"pure": 882, "with_defects": 82.5}, "at 600 K": {"pure": 435, "with_defects": 69.6}, "with boundaries that limit free paths to 20 nm, at 300 K": {"pure": 24.7, "with_defects": 16.4}, "with boundaries that limit free paths to 100 nm, at 300 K": {"pure": 111, "with_defects": 36.9}, "with boundaries that limit free paths to 1000 nm, at 300 K": {"pure": 617, "with_defects": 58.6}}, "below_which_half_of_the_heat_is_carried_by_relaxation_times_at_300_K": {"frequency_THz": {"pure": 5.7}, "free_path_nm": {"pure": 870}}, "mean_scattering_rates_of_phonons_at_300_K_per_ns": {"1.5 THz": {"by_the_defects": 3.7, "by_their_mass_alone": 1.8, "by_their_bonds_alone": 0.63, "in_the_pure_crystal": 3.8}, "2 THz": {"by_the_defects": 45, "by_their_mass_alone": 9.3, "by_their_bonds_alone": 2.2, "in_the_pure_crystal": 7.9}, "3 THz": {"by_the_defects": 90, "by_their_mass_alone": 240, "by_their_bonds_alone": 19, "in_the_pure_crystal": 8.1}, "4 THz": {"by_the_defects": 110, "by_their_mass_alone": 93, "by_their_bonds_alone": 180, "in_the_pure_crystal": 4.7}, "6 THz": {"by_the_defects": 85, "by_their_mass_alone": 41, "by_their_bonds_alone": 81, "in_the_pure_crystal": 3.8}, "8 THz": {"by_the_defects": 60, "by_their_mass_alone": 65, "by_their_bonds_alone": 49, "in_the_pure_crystal": 9.2}}}, "lowest_resonance": {"frequency_THz": 2.4}, "the_guest's_neighbours": [{"to": "4 As", "distance_Å": 2.37, "stretching_constant_eV_per_Å2": 16.2}], "B's_neighbours_in_the_pure_crystal": [{"to": "4 As", "distance_Å": 2.07, "stretching_constant_eV_per_Å2": 8.2}], "principal_stiffnesses_against_moving_that_atom_alone_eV_per_Å2": {"W": [23.8, 23.8, 23.8], "B in the pure crystal": [16.8, 16.8, 16.8]}}, "HSE06": {"mean_conductivity_at_300_K_without_free_carriers_W_per_m_K": {"pure": 1620, "1e17 per cm³": 1560, "1e18 per cm³": 1210, "1e19 per cm³": 442, "1e20 per cm³": 94.8, "1e21 per cm³": 22.0}, "defects_per_cm3_that_lower_it_by": {"a tenth": 3.1e+17, "half": 3.2e+18}, "with_1e20_defects_per_cm3": {"fall_at_300_K_percent": 94, "added_thermal_resistivity_at_300_K_m_K_per_kW": 9.9, "conductivity_at_300_K_with_part_of_the_scattering_W_per_m_K": {"the change of mass alone": 119, "the change of the bonds alone": 126}, "other_conductivities_W_per_m_K": {"at 200 K": {"pure": 2810, "with_defects": 115}, "at 400 K": {"pure": 1010, "with_defects": 84.3}, "at 600 K": {"pure": 505, "with_defects": 71.9}, "with boundaries that limit free paths to 20 nm, at 300 K": {"pure": 25.3, "with_defects": 16.7}, "with boundaries that limit free paths to 100 nm, at 300 K": {"pure": 114, "with_defects": 37.6}, "with boundaries that limit free paths to 1000 nm, at 300 K": {"pure": 657, "with_defects": 59.7}}, "below_which_half_of_the_heat_is_carried_by_relaxation_times_at_300_K": {"frequency_THz": {"pure": 5.8}, "free_path_nm": {"pure": 960}}, "mean_scattering_rates_of_phonons_at_300_K_per_ns": {"1.5 THz": {"by_the_defects": 4.1, "by_their_mass_alone": 1.7, "by_their_bonds_alone": 0.72, "in_the_pure_crystal": 3.2}, "2 THz": {"by_the_defects": 75, "by_their_mass_alone": 8.5, "by_their_bonds_alone": 2.6, "in_the_pure_crystal": 6.8}, "3 THz": {"by_the_defects": 69, "by_their_mass_alone": 220, "by_their_bonds_alone": 25, "in_the_pure_crystal": 7.6}, "4 THz": {"by_the_defects": 120, "by_their_mass_alone": 100, "by_their_bonds_alone": 190, "in_the_pure_crystal": 4.7}, "6 THz": {"by_the_defects": 90, "by_their_mass_alone": 42, "by_their_bonds_alone": 87, "in_the_pure_crystal": 3.5}, "8 THz": {"by_the_defects": 61, "by_their_mass_alone": 68, "by_their_bonds_alone": 49, "in_the_pure_crystal": 8.4}}}, "lowest_resonance": {"frequency_THz": 2.3}, "the_guest's_neighbours": [{"to": "4 As", "distance_Å": 2.36, "stretching_constant_eV_per_Å2": 17.3}], "B's_neighbours_in_the_pure_crystal": [{"to": "4 As", "distance_Å": 2.06, "stretching_constant_eV_per_Å2": 8.9}], "principal_stiffnesses_against_moving_that_atom_alone_eV_per_Å2": {"W": [23.8, 23.8, 23.8], "B in the pure crystal": [17.8, 17.8, 17.8]}}, "PBEsol": {"mean_conductivity_at_300_K_without_free_carriers_W_per_m_K": {"pure": 1250, "1e17 per cm³": 1220, "1e18 per cm³": 991, "1e19 per cm³": 405, "1e20 per cm³": 91.3, "1e21 per cm³": 21.0}, "defects_per_cm3_that_lower_it_by": {"a tenth": 4.1e+17, "half": 4.3e+18}, "with_1e20_defects_per_cm3": {"fall_at_300_K_percent": 93, "added_thermal_resistivity_at_300_K_m_K_per_kW": 10, "conductivity_at_300_K_with_part_of_the_scattering_W_per_m_K": {"the change of mass alone": 114, "the change of the bonds alone": 119}, "other_conductivities_W_per_m_K": {"at 200 K": {"pure": 2250, "with_defects": 111}, "at 400 K": {"pure": 770, "with_defects": 80.9}, "at 600 K": {"pure": 382, "with_defects": 67.8}, "with boundaries that limit free paths to 20 nm, at 300 K": {"pure": 24.3, "with_defects": 16.2}, "with boundaries that limit free paths to 100 nm, at 300 K": {"pure": 108, "with_defects": 36.4}, "with boundaries that limit free paths to 1000 nm, at 300 K": {"pure": 569, "with_defects": 57.7}}, "below_which_half_of_the_heat_is_carried_by_relaxation_times_at_300_K": {"frequency_THz": {"pure": 5.4}, "free_path_nm": {"pure": 840}}, "mean_scattering_rates_of_phonons_at_300_K_per_ns": {"1.5 THz": {"by_the_defects": 6.1, "by_their_mass_alone": 2.1, "by_their_bonds_alone": 0.91, "in_the_pure_crystal": 3.5}, "2 THz": {"by_the_defects": 260, "by_their_mass_alone": 11, "by_their_bonds_alone": 3.4, "in_the_pure_crystal": 7.3}, "3 THz": {"by_the_defects": 54, "by_their_mass_alone": 260, "by_their_bonds_alone": 51, "in_the_pure_crystal": 6.9}, "4 THz": {"by_the_defects": 140, "by_their_mass_alone": 71, "by_their_bonds_alone": 170, "in_the_pure_crystal": 4.9}, "6 THz": {"by_the_defects": 77, "by_their_mass_alone": 40, "by_their_bonds_alone": 71, "in_the_pure_crystal": 4.0}, "8 THz": {"by_the_defects": 53, "by_their_mass_alone": 58, "by_their_bonds_alone": 46, "in_the_pure_crystal": 11}}}, "lowest_resonance": {"frequency_THz": 2.2}, "the_guest's_neighbours": [{"to": "4 As", "distance_Å": 2.36, "stretching_constant_eV_per_Å2": 16.5}], "B's_neighbours_in_the_pure_crystal": [{"to": "4 As", "distance_Å": 2.07, "stretching_constant_eV_per_Å2": 8.4}], "principal_stiffnesses_against_moving_that_atom_alone_eV_per_Å2": {"W": [22.8, 22.8, 22.8], "B in the pure crystal": [16.6, 16.6, 16.6]}}}, "agreement": "At 300 K, 1e20 of these defects per cm³ lower the mean conductivity by 94% in r²SCAN, 94% in HSE06 and 93% in PBEsol. So the methods agree closely on the added resistivity, whose largest value is 1.02 times the smallest. Beside that of the B that it replaces, the guest's mean stiffness is 41% higher in r²SCAN, 33% higher in HSE06 and 38% higher in PBEsol. In every method the changes of mass and of the bonds scatter about equally. The lowest resonance is at 2.4 THz in r²SCAN, 2.3 THz in HSE06 and 2.2 THz in PBEsol.", "structure": {"host": {"cell_in_Å": {"r²SCAN": {"a": 4.787}, "HSE06": {"a": 4.768}, "PBEsol": {"a": 4.778}}, "sites_in_r²SCAN": [["B", "4a", 0.0, 0.0, 0.0], ["As", "4c", 0.25, 0.25, 0.25]], "starting_structure": "a measured one from the Crystallography Open Database"}, "the_guest's_place_in_r²SCAN_as_fractions_of_the_cell": [0.0, 0.0, 0.0], "nearby_atoms_in_r²SCAN_in_Å_from_the_guest_with_x_along_a_and_y_in_the_plane_of_a_and_b": [["W", 0.0, 0.0, 0.0], ["As", 1.37, 1.37, 1.37], ["As", -1.37, -1.37, 1.37], ["As", -1.37, 1.37, -1.37], ["As", 1.37, -1.37, -1.37], ["B", 2.45, 2.45, -0.01], ["B", -2.45, -2.45, -0.01], ["B", -2.45, -0.01, -2.45], ["B", 0.01, 2.45, -2.45], ["B", 2.45, -0.01, 2.45], ["B", 0.01, -2.45, 2.45], ["B", 2.45, -2.45, 0.01], ["B", -0.01, -2.45, -2.45], ["B", 2.45, 0.01, -2.45], ["B", -2.45, 2.45, 0.01], ["B", -2.45, 0.01, 2.45], ["B", -0.01, 2.45, 2.45]]}, "notes": {"on all the methods": ["These values are for this defect alone, spread at random, with no clusters or precipitates. The higher concentrations may be far more than the crystal can dissolve.", "A charged defect comes with free carriers or with other defects that balance its charge, and their own scattering is left out, as is any heat that carriers conduct. For a shallow dopant, the free carriers can scatter more than the dopant does.", "Scattering by the defect's spin, or by its hopping between equivalent distortions, is left out.", "Spin–orbit coupling is left out.", "In r²SCAN, the added resistivity at 1e20 per cm³ changes by 6% without the finest mesh of wavevectors, by relaxation times, and by 0.96% if the second neighbours' own force constants come from the strain alone.", "In the small supercell, one k-point leaves a force of up to 0.29 eV/Å in r²SCAN on the structure that was relaxed with several. So the defect feels its periodic images strongly there, and the other methods' differences from r²SCAN are less sure.", "The pure crystal's own force constants and scattering rates were calculated once beforehand, in 80 core-hours, which the runs below leave out.", "VASP prints its BRMIX warning once in a charged cell's first, rough run, since that starts from neutral atoms' density. That one is harmless."], "on r²SCAN": ["Left free, it lost some of the symmetry of r²SCAN's structure in the small supercell, but gained only 2 meV by that. The single k-point lacks that symmetry too and is the likely cause, so it was relaxed again with the symmetry held, and that is the structure used."]}, "run_times": ["r²SCAN relaxation in VASP, 3 runs (64 to 216 atoms): 367 to 1,359 s each on 32 vCPUs (AMD EPYC, Intel Xeon).", "r²SCAN relaxation in VASP (64 atoms): 74 s on 16 vCPUs (AMD EPYC).", "r²SCAN force constants in VASP (64 atoms): 775 s on 16 vCPUs (AMD EPYC).", "the change in the force constants, and the supercell's stability, 8 runs: 1 to 2 s each on 4 vCPUs (AMD EPYC, Intel Xeon).", "r²SCAN force constants in VASP, 2 runs (216 atoms): 1,510 to 1,929 s each on 32 vCPUs (AMD EPYC).", "the change in the force constants, matched between the supercells, 3 runs: 2 to 3 s each on 4 vCPUs (AMD EPYC).", "the T-matrix, and the Boltzmann equation in phono3py, 3 runs: 248 to 482 s each on 16 vCPUs (AMD EPYC).", "the scattering's phase shifts, for any resonances, 3 runs: 95 to 112 s each on 16 vCPUs (AMD EPYC).", "HSE06 relaxation in VASP (64 atoms): 429 s on 16 vCPUs (AMD EPYC).", "HSE06 single point, with the orbitals' phases, in VASP (64 atoms): 259 s on 16 vCPUs (AMD EPYC).", "HSE06 force constants in VASP (64 atoms): 2,648 s on 16 vCPUs (AMD EPYC).", "PBEsol relaxation in VASP (64 atoms): 87 s on 16 vCPUs (AMD EPYC).", "PBEsol force constants in VASP (64 atoms): 259 s on 16 vCPUs (AMD EPYC)."]}